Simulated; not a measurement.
{"what": "Modifying a surface, as before an etch: added I, on bare NiSi(010), in the setting Pnma, whose b is the shortest axis", "coverage": "4 I atoms in the cell, which is 3.5 per nm², or 1 for each (1×1) cell of the unreconstructed face", "series": "The coverage changes, through 1, 4, 8 and 12 in the cell.", "method": "Plane-wave PAW DFT in our DFT code, with a smooth cutoff centred on 570 eV, a shifted 3×3 mesh, a dipole correction, and Gaussian smearing of 0.2 eV, extrapolated to zero. Slabs and gases were relaxed in r²SCAN+rVV10. RPBE and rev-vdW-DF2 are single points on the r²SCAN+rVV10 structures and lattice, and of those only rev-vdW-DF2 has dispersion. The cell keeps the untreated lattice, so a modified layer can be strained. Energies have no zero-point, thermal or spin–orbit terms, and none is a barrier. Each slab's energy had a search for lower electronic states, spin-polarised ones included. Each gas is the lowest of a few shapes, in each functional's own lowest spin, which needn't be the measured ground state.", "starting_surface": "Ni₄₀Si₄₀, over 112.9 Å². The slab was cut from the bulk crystal, with 5 atomic layers. The lowest 2 are held at the bulk's places. This five-layer slab takes a (1×2) distortion of up to 0.5 Å, which is calculated and not a measured one, and an adsorbate can change it.", "search": "Basin hopping with short anneals, on the learned potentials PET-MAD-XS and PET-MAD-S (1.6), which have no spin, tried 7,011 structures, with the added atoms on the surface, in its bonds and beneath it. The lowest structures with other added elements were also tried here, first on a learned potential. The surface's own atoms could move, but none was added or lost. A structure didn't count if a molecule had come off, if two like added atoms had bonded, if one lay among the held atoms, or if it stood over 6 Å above the starting top. DFT calculated 17 of them and relaxed 14, with PET-MAD-S choosing the optimiser's steps. DFT ranked them without spin, apart from the few that had a search for lower states, and then tried 4 of the others again with spin. The lowest in this cell needn't be the real surface's form, nor one that it can reach.", "known_errors": "This surface's values haven't been checked against measurements. On elemental metals, r²SCAN+rVV10 overbound 14 measured adatoms by a mean 12% of their bonds (0.41 eV), and RPBE erred by 5%. Against nine measured enthalpies of reactions among main-group gases, the bare electronic energies were off by a mean 2% (0.16 eV) in r²SCAN+rVV10, 8% in RPBE, 5% in rev-vdW-DF2 and 2% in HSE06. Against four of tungsten's fluorides, which also lack spin–orbit coupling, r²SCAN+rVV10 overbound by a mean 7% (0.9 eV). Removal energies haven't been checked against measurements, and aren't etch rates. They can jump by several eV between coverages, with how well the hole heals. Of about 1,600 whose remaining atoms another calculation also reached, a fifth were over 10% lower with the rest in its lowest known form. RPBE's removal energies can be far below the others'. In one test each on Si, TiN and HfO₂, relaxing the slabs in RPBE at its own volume raised them by 1, 5 and 19% (up to 0.65 eV), which closed under a fifth of that difference. A second search, twice as hard and from another seed, ended over 0.05 eV a cell above or below the first in 3 of 78 plain overlayers, and in 33 of 76 rebuilt layers. Those 33 differed by a median 3% of the mean reaction energy (0.04 eV), and four by over 10%. On the same structures and one k-point, VASP differed from our DFT code by a mean 0.7% in both 173 reaction energies (0.01 eV) and 100 removal energies (0.03 eV). Lower structures can still have been missed. A rebuilt layer's shift of levels depends on the structure that its search ended in, which all the methods share. In 76 such layers a second search moved it by a mean 22% (0.24 eV) in r²SCAN+rVV10, and by up to 2 eV, with a change of sign. It moved 78 plain overlayers' shifts by a mean 4%, and seven of those by 0.05 to 0.5 eV.", "lowest_structure_in_r²SCAN+rVV10": "Back bonds broken in the cell: 2. Added atoms that lie beneath a neighbour: 0. A structure with no broken back bond, and no added atom beneath a neighbour, is within 0.01 eV for each added atom, which is too near to rank.", "reaction_energies_eV (negative is downhill)": [{"reaction": "1/2 I₂(g) → I(surface)", "mean_from_the_starting_surface": {"r²SCAN+rVV10": -1.73, "RPBE": -0.98, "rev-vdW-DF2": -1.54}, "methods_on_its_sign": "they agree", "mean_from_1_to_4_in_the_cell": {"r²SCAN+rVV10": -1.7, "RPBE": -0.89, "rev-vdW-DF2": -1.52}}, {"reaction": "I(g) → I(surface)", "mean_from_the_starting_surface": {"r²SCAN+rVV10": -2.78, "RPBE": -1.98, "rev-vdW-DF2": -2.66}, "methods_on_its_sign": "they agree"}, {"reaction": "HI(g) → I(surface) + 1/2 H₂(g)", "mean_from_the_starting_surface": {"r²SCAN+rVV10": -1.68, "RPBE": -0.95, "rev-vdW-DF2": -1.53}, "methods_on_its_sign": "they agree"}], "taking_off_an_atom": {"about": "The energy to take one atom of the surface into the gas, alone or with ligands from within 5 Å. PET-MAD-S ranked up to 12 unlike atoms that have enough within that reach, mostly with only their own and the nearest others, and DFT relaxed what the easiest of those left behind. That had no further search, so each value is an upper bound on its reaction's energy in this cell. A lone atom was taken from a modified site. Bonds and moves are net changes, since a like atom can drop into the hole. Only these products were tried.", "from_this_surface": [{"leaves_as": "Ni(g)", "its_unpaired_electrons_in_r²SCAN+rVV10": 2, "energy_eV": {"r²SCAN+rVV10": 5.8, "RPBE": 5.01, "rev-vdW-DF2": 5.75}, "methods_on_the_sign": "they agree", "bonds_cut": {"Ni–Si": 4, "Ni–Ni": 2, "Ni–I": 1}, "net_bonds_gained_by_the_rest": {"Si–I": 1}, "atoms_tried": 4, "largest_move_of_the_rest_Å": 0.59}, {"leaves_as": "NiI₂(g)", "its_unpaired_electrons_in_r²SCAN+rVV10": 2, "energy_eV": {"r²SCAN+rVV10": 5.13, "RPBE": 3.48, "rev-vdW-DF2": 5.06}, "methods_on_the_sign": "they agree", "bonds_cut": {"Ni–Si": 4, "Ni–Ni": 2, "Ni–I": 1, "Si–I": 2}, "its_ligands": "It had 1 of its 2 ligands, and took 1 from other atoms.", "atoms_tried": 11, "largest_move_of_the_rest_Å": 0.32}], "from_the_starting_surface": [{"leaves_as": "Ni(g)", "its_unpaired_electrons_in_r²SCAN+rVV10": 2, "energy_eV": {"r²SCAN+rVV10": 5.79, "RPBE": 5.2, "rev-vdW-DF2": 5.89}, "methods_on_the_sign": "they agree", "bonds_cut": {"Ni–Si": 4}, "atoms_tried": 3, "largest_move_of_the_rest_Å": 0.39, "with_the_rest_in_its_lowest_known_form": {"about": "Another calculation reached a lower structure of the remaining atoms, by taking NiO off the surface with added O (1 in the cell). Getting there from this one may take several hops, which weren't calculated.", "energy_eV": {"r²SCAN+rVV10": 5.63, "RPBE": 5.11, "rev-vdW-DF2": 5.75}}}]}, "the_modified_layer": {"about": "All in r²SCAN+rVV10, as means over each group. For the surface's own atoms, two numbers are the values before and after the modification. Bonds are judged by distance. A back bond joins two of the starting surface's atoms, other than H and terminal groups, and counts as broken once it's 25% longer or another atom has gone into it. ICOHP (more negative for a stronger covalent bond, and not a bond energy) and the bond order ICOBI come from our DFT code's own, still provisional projection, and compare only between bonds of the same elements. Bader's charges are left out where their basins are in doubt. Löwdin's depend on the projection, and show only trends.", "added_atoms": [{"atoms": "2 I, bonded to 1 Ni and 1 Si", "height_over_those_Å": 2.06, "Bader_charge_e": -0.39, "Löwdin_charge_e": -0.01, "I–Ni": {"length_Å": 2.781, "range_Å": [2.76, 2.81], "ICOHP_eV": -1.03, "ICOBI": 0.19}, "I–Si": {"length_Å": 2.648, "ICOHP_eV": -3.56, "ICOBI": 0.64}}, {"atoms": "1 I, bonded to 2 Ni", "height_over_those_Å": 2.11, "Bader_charge_e": -0.34, "Löwdin_charge_e": -0.21, "I–Ni": {"length_Å": 2.587, "range_Å": [2.54, 2.64], "ICOHP_eV": -1.61, "ICOBI": 0.26}}, {"atoms": "1 I, bonded to 2 Si", "height_over_those_Å": 2.19, "Bader_charge_e": -0.39, "Löwdin_charge_e": 0.09, "I–Si": {"length_Å": 2.706, "ICOHP_eV": -3.0, "ICOBI": 0.56}}], "lowest_and_highest_added_atom_over_the_starting_top_Å": [2.07, 2.32], "mean_distance_to_the_nearest_like_added_atom_Å": {"I": 4.1}, "the_surface's_atoms": [{"atoms": "4 Ni, bonded to 1 I of the added atoms", "rise_Å": 0.16, "Bader_charge_e": [-0.41, -0.33], "change_of_Löwdin_charge_e": 0.0, "back_bonds_an_atom": {"before": 4.5, "kept": 4.0, "broken": 0.5, "new": {"Ni": 0.8}}, "kept_back_bonds": {"to": "Si", "length_Å": [2.285, 2.293], "ICOHP_eV": [-2.15, -2.09], "ICOBI": [0.354, 0.341]}}, {"atoms": "4 Si, bonded to 1 I of the added atoms", "rise_Å": -0.01, "Bader_charge_e": [0.28, 0.57], "change_of_Löwdin_charge_e": 0.08, "back_bonds_an_atom": {"before": 5.0, "kept": 4.8, "broken": 0.2}, "kept_back_bonds": {"to": "Ni, Si", "length_Å": [2.357, 2.351], "ICOHP_eV": [-2.38, -2.26], "ICOBI": [0.389, 0.354]}}], "broken_back_bonds_in_the_cell": 2}, "levels_eV": {"work_function_before_and_after": {"r²SCAN+rVV10": [4.78, 4.64], "RPBE": [4.55, 4.42], "rev-vdW-DF2": [4.87, 4.72]}, "its_change": {"r²SCAN+rVV10": -0.15, "RPBE": -0.12, "rev-vdW-DF2": -0.15}}, "other_structures": {"others_that_r²SCAN+rVV10_relaxed_to_within_0.01_to_0.2_eV_a_cell": 8, "some_with_other_sites_or_bonds (which needn't be the next lowest)": [{"r²SCAN+rVV10_energy_above_this_one_eV_a_cell": 0.03, "added_atoms": "2 I bonded to 2 Ni and 1 Si; 1 I bonded to 1 Si; 1 I bonded to 2 Ni. Broken bonds of the surface's own: 0."}, {"r²SCAN+rVV10_energy_above_this_one_eV_a_cell": 0.1, "added_atoms": "4 I bonded to 2 Ni and 1 Si. Broken bonds of the surface's own: 0."}]}, "structure": {"about": "Relaxed in r²SCAN+rVV10, in Cartesian Å, and without its 32 deepest atoms.", "cell": [[10.179, 0.0, 0.0], [0.0, 11.095, 0.0], [0.0, 0.0, 26.0]], "added": ["I 3.92 8.47 10.93", "I 2.81 1.34 10.73", "I 7.20 6.34 10.72", "I 7.21 0.75 10.69"], "others": ["Ni 2.47 9.22 8.98", "Si 1.36 7.16 8.75", "Si 6.70 2.38 8.67", "Ni 4.94 9.32 8.66", "Ni 7.51 10.02 8.65", "Si 6.71 7.90 8.64", "Ni 7.58 4.53 8.61", "Si 1.67 2.52 8.58", "Si 4.22 5.94 8.57", "Ni 2.38 4.72 8.53", "Ni 5.02 3.86 8.51", "Si 3.79 0.16 8.51", "Si 9.37 5.99 8.48", "Ni 10.12 3.89 8.46", "Ni 0.04 9.10 8.43", "Si 9.38 0.04 8.31", "Si 1.41 10.43 7.33", "Ni 5.08 1.66 7.15", "Ni 0.06 1.67 7.11", "Si 5.96 10.61 7.10", "Si 8.52 3.17 7.09", "Si 3.46 3.30 7.04", "Ni 5.15 7.26 7.03", "Si 8.50 8.77 7.03", "Ni 7.67 1.02 7.01", "Si 3.42 8.74 7.01", "Si 6.04 5.10 7.01", "Ni 7.69 6.62 6.96", "Ni 2.57 1.18 6.93", "Si 0.92 5.12 6.87", "Ni 2.60 6.62 6.87", "Ni 0.03 7.26 6.74", "Ni 10.13 9.42 5.43", "Ni 5.03 9.38 5.37", "Ni 7.56 4.45 5.36", "Ni 5.04 3.80 5.36", "Si 6.69 2.27 5.36", "Si 4.21 0.50 5.36", "Ni 7.58 10.06 5.36", "Ni 10.09 3.77 5.35", "Si 9.30 0.48 5.35", "Ni 2.51 10.10 5.34", "Si 4.22 6.00 5.32", "Si 6.71 7.88 5.32", "Ni 2.51 4.52 5.31", "Si 1.61 2.34 5.29", "Si 1.66 7.94 5.27", "Si 9.22 5.94 5.25"]}, "run_times": ["r²SCAN+rVV10 relaxation of the starting surface in our DFT code, with other functionals' single points (80 atoms): 3,146 s on 16 vCPUs (Intel Xeon).", "r²SCAN+rVV10 relaxations of a gas in our DFT code, with other functionals' single points, 6 runs (1 to 3 atoms): 29 to 3,287 s each on 8 vCPUs (AMD EPYC, Intel Xeon).", "relaxations with the treatment undone, on the learned potential PET-MAD-S (1.6): 23 s on 32 vCPUs (AMD EPYC 9755).", "r²SCAN+rVV10 relaxations of the surfaces that products leave behind, in our DFT code, with other functionals' single points, 2 runs (79 to 81 atoms): 815 to 2,236 s each on 32 vCPUs (AMD EPYC, Intel Xeon).", "basin hopping on the learned potentials PET-MAD-XS and PET-MAD-S (1.6), 2 runs (84 atoms): 839 to 899 s each on 16 vCPUs (Intel Xeon).", "r²SCAN+rVV10 relaxations of a coverage's candidates in our DFT code, with other functionals' single points, 3 runs (84 atoms): 690 to 3,564 s each on 32 vCPUs (AMD EPYC, Intel Xeon).", "relaxations with a learned potential, and not DFT (84 atoms): 2 s on one shared H100."]}